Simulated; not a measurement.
{"formula": "NiAl", "space_group": "C2/m", "property": "optical response and colour of a metal", "method": {"name": "r²SCAN", "program": "dft", "known_error": "In our tests on 21 metals, its reflectance near 633 nm missed the measured one by 4 percentage points in the median, but by 19 to 28 in copper, TiN and AuAl₂, and in an earlier test by 38 in VN."}, "notes": ["The spectrum is that of independent particles, without local fields or spin–orbit coupling. The free electrons' damping isn't calculated, but taken as 0.1 eV. The transitions between bands are smeared by 0.1 eV, and their lifetimes, which would smooth peaks and dips, are left out.", "A reflectance is a flat surface's at normal incidence, and the colour is that of its mirror reflection in daylight. They and ε are means over polarisations. The film is free-standing and has that mean ε, and the sunlight is AM1.5G. The sphere is far smaller than the wavelength, and a value for a range is a mean over photon energy.", "The lowest plasmon is taken as the first energy at which ε₁ rises through zero with an ε₂ under 2, or under 5 if that zero is sharp. The strongest peak of energy loss can lie far higher. Over 8 eV ε₁ often grazes zero, so the plasmon can be many eV wide, and another zero could have counted. Its energy hasn't been tested against measurement."], "values": {"unscreened_plasma_energy_of_free_electrons_eV": 4.92, "least_unscreened_plasma_energy_over_polarisations_eV": 3.31, "polarisation_of_plasmon_and_onset": "in the direction in which the crystal conducts best", "lowest_plasmon_eV": 17.84, "interband_onset_eV": null, "reflectance_percent": {"450 nm": 39, "550 nm": 50, "633 nm": 56, "650 nm": 57}, "permittivity_at_633_nm": {"ε1": -5.0, "ε2": 14}, "interband_ε2": {"0.5 eV": 63, "0.75 eV": 44, "1 eV": 31, "1.25 eV": 21, "1.5 eV": 18, "2 eV": 13, "3 eV": 8.7, "5 eV": 9.8}, "plasmonic_quality_−ε1/ε2_at_633_nm": 0.36, "colour_CIELAB": {"L*": 76, "a*": 1, "b*": 12, "C*": 12}, "sunlight_absorbed_by_an_opaque_piece_percent": 40, "daylight_through_a_10_nm_film_percent": 37, "width_of_hyperbolic_range_eV": 0.0, "absorption_of_a_small_sphere_in_water_um2_per_um3": {"400 to 700 nm": 23, "700 to 1350 nm": 6.0}, "mean_interband_ε2_from_800_to_2500_nm": 34}, "structure": {"cell": {"a": 11.518, "b": 3.953, "c": 6.59, "beta": 122.67}, "sites": [["Ni", "2a", 0, 0, 0], ["Ni", "4i", 0.1017, 0, 0.4444], ["Ni", "4i", 0.2565, 0, 0.2806], ["Al", "2d", 0, 0.5, 0.5], ["Al", "4i", 0.1541, 0, 0.8519], ["Al", "4i", 0.372, 0, 0.7553]], "relaxed_in": "r²SCAN", "starting_structure": "a calculated one from the Alexandria database"}, "ground_state": {"method": "r²SCAN", "program": "dft", "energy_above_hull_meV_per_atom": 96, "magnetic_order": "none"}, "notes_on_the_results": {"notes": ["The free electrons' plasma energy is 4.92 eV (6.2 along b, 4.8 along a and 3.3 perpendicular to the ab plane). The plasmon is given for light polarised in the direction in which the crystal conducts best. That polarisation's ε₁ first rises through zero at 2.66 eV, but with an ε₂ of 7.3 that is too damped to count as a plasmon. The lowest zero that is sharp, or has little loss, is the plasmon at 17.84 eV.", "Up to 8 eV, the mean ε₂ of the transitions between bands has a local peak of 14 at 4.4 eV. For light polarised in the direction in which the crystal conducts best, the ε₂ of the transitions between bands is already over 1 at 0.3 eV, the lowest energy that is looked at, so no onset is given. A clear window, in which it stays under 1 just above the plasmon, is looked for only where the plasmon lies under 5 eV.", "At 633 nm, by axis, ε is −7.3 + 12i along b, −6.0 + 17i at 6° from c and −1.5 + 12i nearly perpendicular to the bc plane. Depending on the polarisation, the reflectance runs from 48 to 61%, a contrast of 13 points.", "Between 0.5 and 5 eV, a small sphere of it in water absorbs with its most prominent peak at 2.72 eV, where its cross-section for each volume is 28 μm² per μm³ and ε is −2.0 + 8.1i for the polarisation that absorbs most. By 5 eV that cross-section has risen further, to 54. The sphere's plasmon needs ε₁ near −3.5 and a small ε₂.", "From 2.19 eV to 2.93 eV, ε₁ is negative for one polarisation and positive for another, and that is the widest of several such stretches. But to count as hyperbolic it has to be larger in size than ε₂ in both, and no such range is 0.05 eV wide. Within that stretch it comes nearest at 2.63 eV, where ε is −2.9 + 9.0i at 27° from c and 3.2 + 9.9i at 60° from a.", "The remaining notes are on the crystal's structure and ground state.", "The crystal lies 96 meV per atom above another structure of this formula, a measured one (COD 9008802) in space group Pm-3m."]}, "run_times": {"this_property": ["r²SCAN single point with independent-particle optics (10 atoms, 525 k-points, 120 bands, k·p interpolation between the k-points): 40 s on 16 vCPUs (Intel Xeon)."]}}